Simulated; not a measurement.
{"formula": "Hf4ZnAl", "space_group": "C2/m", "property": "plasma frequency and Fermi velocity", "method": {"name": "r²SCAN", "program": "The DFT code and BoltzTraP2 26.3.1", "known_error": "In our tests on 28 metals, its plasma frequencies missed the measured ones by 13% in the median and were mostly too high, most of all in the magnets Fe and FeSn, at 1.7 and 2.6 times the measured."}, "notes": ["BoltzTraP2 interpolated the bands from 481 irreducible k-points. The sums over the Fermi surface are at 300 K, without spin–orbit coupling. The plasma frequency is Drude's, unscreened. All electrons are taken to have one mean free path λ, which isn't calculated. Correlations that make electrons heavier are left out."], "structure": {"cell": {"a": 11.437, "b": 3.292, "c": 6.616, "beta": 106.78}, "sites": [["Hf", "4i", 0.3381, 0, 0.6752], ["Hf", "4i", 0.3423, 0, 0.1644], ["Zn", "2a", 0, 0, 0], ["Al", "2c", 0, 0, 0.5]], "relaxed_in": "r²SCAN", "starting_structure": "a calculated one from the Alexandria database"}, "values": {"plasma_frequency_eV": 3.9, "rms_fermi_velocity_1e5_m_per_s": 4.59, "resistivity_times_mean_free_path_1e-16_ohm_m2": 15.8, "lowest_plasma_frequency_eV": 2.59, "highest_plasma_frequency_eV": 4.63, "resistivity_times_mean_free_path_along_best_axis_1e-16_ohm_m2": 11.2, "resistivity_times_mean_free_path_along_worst_axis_1e-16_ohm_m2": 32.8}, "ground_state": {"method": "r²SCAN", "program": "dft", "energy_above_hull_meV_per_atom": 31, "magnetic_order": "none"}, "notes_on_the_results": {"notes": ["The plasma frequency is 4.63 eV along b, 4.18 at 3° from c and 2.59 at 3° from the normal to the bc plane, with a root mean square of 3.90. On their own k-mesh, these sums have 0.55 states per eV and atom at the Fermi level.", "The resistivity times λ is 11.2 × 10⁻¹⁶ Ω m² along b, 14.4 at 4° from c and 32.8 at 4° from the normal to the bc plane, with a harmonic mean of 15.8."]}, "run_times": {"this_property": ["r²SCAN single point with band energies, 3 runs (6 atoms, 432 k-points): from 12 s (bands at 205 k-points) to 13 s (bands at 481 k-points) on 16 vCPUs (AMD EPYC), summing to 37 s.", "BoltzTraP2, band interpolation and Boltzmann transport, 2 runs (6 atoms): 3 s (4 bands, 205 irreducible k-points) and 4 s (5 bands, 481 irreducible k-points) on 4 vCPUs (AMD EPYC).", "Together these used 10 vCPU-minutes."]}}